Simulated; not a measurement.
{"formula": "Al2CrS4", "space_group": "P-1", "property": "orbital make-up of the electronic states", "method": {"name": "r²SCAN, with Löwdin's projections of the states", "program": "our DFT code", "known_error": "In our tests on 61 crystals, our DFT code and VASP agreed within 0.05 eV on a centre and 1 point on a share nine times in ten, but another choice of orbitals often changes a share by 10 to 60% of itself, and typically moves a centre by 0.1 eV, or by 0.3 for an early metal's d and 0.7 for a metal's p."}, "notes": ["Our DFT code projects the states on free atoms' orbitals, made orthogonal by Löwdin's method, and our own script averages over energy, so counts and shares are approximate.", "A shell's centre is the mean energy of the middle 80% of its filled states, over all its element's atoms, and its marks are the means around their 10% and 90% points. Its count includes its share of the bonds, so a formally empty shell has one too.", "Energies are from the valence-band top, and states are counted down to −17 eV. A shell may have gaps between its marks, so its centre is a mean and needn't be a level. Weight in a distant band can pull a mark far out, and the centre too.", "The shares of the highest filled and the lowest empty state are means over any states that are degenerate with them. Those within 0.3 eV can differ, since a flatter band nearby can outweigh that state.", "The rest of the states lies in shells that aren't named, such as most elements' outer s, or in no orbital, as between the atoms. Most metals' empty p shells aren't projected on, so their neighbours' counts and shares take in part of that weight.", "The remaining notes are on the crystal's structure and ground state.", "r²SCAN can choose the wrong magnetic order, or give one to a crystal that really has none."], "caution": "The crystal's structure or ground state is in some doubt; see the notes after the results.", "structure": {"cell": {"a": 3.529, "b": 5.975, "c": 6.686, "alpha": 64.12, "beta": 78.97, "gamma": 88.15}, "sites": [["Al", "2i", 0.2506, 0.2504, 0.4719], ["Cr", "1a", 0, 0, 0], ["S", "2i", 0.1648, 0.8117, 0.7391], ["S", "2i", 0.3313, 0.6956, 0.2869]], "relaxed_in": "r²SCAN", "starting_structure": "a calculated one from the Alexandria database"}, "values": {"filled_shells": {"Al 3p": {"electrons_per_atom": 1.7, "centre_eV": null, "lower_mark_eV": null, "upper_mark_eV": -3.0}, "Cr 3d": {"electrons_per_atom": 4.8, "centre_eV": -2.04, "lower_mark_eV": -5.0, "upper_mark_eV": -0.5}, "S 3p": {"electrons_per_atom": 4.7, "centre_eV": -3.98, "lower_mark_eV": -6.7, "upper_mark_eV": -2.0}}, "shares_within_0.3_eV_of_the_valence_band_top_percent": {"Cr 3d": 63, "S 3p": 27, "Al 3p": 2, "the rest": 7}, "shares_within_0.3_eV_of_the_conduction_band_bottom_percent": {"Cr 3d": 61, "S 3p": 19, "Al 3p": 4, "the rest": 16}, "shares_of_the_highest_filled_state_percent": {"Cr 3d": 58, "S 3p": 34, "Al 3p": 1, "the rest": 6}, "shares_of_the_lowest_empty_state_percent": {"Cr 3d": 63, "S 3p": 13, "Al 3p": 4, "the rest": 20}}, "ground_state": {"method": "r²SCAN", "program": "our DFT code", "energy_above_hull_meV_per_atom": 45, "magnetic_order": "antiferromagnetic"}, "notes_on_the_results": {"notes": ["Part of Al 3p lies far down, among the s bands, which pull its lower mark down to −14.5 eV, and can pull its centre too, which comes out at −8.22 eV, so neither is given as a value.", "The remaining notes are on the crystal's structure and ground state.", "The crystal's relaxation began in space group C2/m with 7 atoms in the primitive cell, and didn't keep that symmetry.", "Another structure of this formula, one from the Materials Project in space group Imma, lies 11 meV per atom below the crystal.", "Against the structure on which the magnetic orders were first compared, the lowest one's relaxation strains the crystal by up to 6.0% and shifts atoms by up to 0.12 Å.", "Without a U, the gap in r²SCAN of a compound with moments on an open d shell can be several times too narrow."]}, "run_times": {"this_property": ["Our DFT code, r²SCAN single point with density of states (14 atoms, 150 k-points, 990-point k-mesh for the density of states, spin-polarised): 34 s on 16 vCPUs (AMD EPYC)."]}}